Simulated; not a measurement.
{"kind": "a ferroelectric domain wall's energy and its barrier to moving", "material": "GaN", "phase": "wurtzite (P6₃mc), whose non-polar parent has flat hexagonal layers. That phase is assumed, and needn't be the stable one, nor switch in practice", "condition": "a bulk crystal strained across its polar axis, by −1% in both directions, with c relaxed, as in a film", "wall": "180° wall on (31-40), an IDB* with a kink every 3½ cells, whose step moves those kinks", "method": "Plane-wave PAW DFT at 0 K, with no applied field and no zero-point energy, in our DFT code, whose builds are named with the runs below. The main method is r²SCAN+rVV10, on whose forces the structures were relaxed. The periodic cell has 140 sites and two walls, and is 26 Å long. Its first two vectors are the single domain's, and its third was free, under that domain's own stress, so that the energies are enthalpies. The two domains were joined at a plane and relaxed, from 3 starts. The learned potential PET-MAD then relaxed 15 shaken or shifted copies of one wall, and found no other low form that passed our tests. The step is a climbing elastic band of 7 images, on which one wall moves by 0.76 Å to its next like place, everywhere at once. PET-MAD relaxed 4 starting paths, and DFT 1 of them, with steps that the potential proposed. All that was done again in r²SCAN and PBEsol, each from its own relaxed crystal. The values in LDA and HSE06 are single points on the main method's structures, stretched to each one's own lattice, which tend to agree better than separate relaxations would. Our DFT code's energies are on a 4×2×1 k-mesh through Γ, where the relaxations had it shifted, at a cutoff of 540 eV (510 in HSE06). Its search for lower electronic states was on for each of those points, which were closed shells, without spin. A real wall moves far more easily, by small nuclei and with the help of heat.", "numerical_checks": "In a few early wurtzites and PbTiO₃, VASP's wall energies and barriers on the same structures lay within 3% of these. In 19 walls a search three times as wide changed no energy by over 0.1%, and lowered no barrier by over 3.4 mJ/m² (7%). In short cells of 17 wurtzites and PbTiO₃ the RPA's wall energies lay 3 to 14% over r²SCAN's, and its barriers within 9%. In AgI, CuI and CuBr its energies were 25 to 290% higher, and its barriers up to 41%. In nine fluorites its energies lay within 3%, but for the Pbca wall's, which were about 10 mJ/m² (35 to 71%) lower, and its barriers were up to 54% higher. In longer cells GaN's values moved by under 1%, and the energy and barrier of PbTiO₃'s 90° wall by 1.5 and 11%.", "series": ["The 180° wall on (31-40), an IDB* with a kink every 3½ cells, whose step moves those kinks, in bulk GaN that is strained across its polar axis, changing the biaxial strain"], "lab_check": "No measured barrier or binding energy was found, nor any directly measured wall energy, so those are unchecked. The main method met five of six marks on walls' structure and gap, which were set beforehand. At GaN's (10-10) wall one domain's Ga layers lie 7.5 pm along c from the other's N layers, against a measured 8 ± 1 (7% less), and the wall expands by 4.7 pm, against 0 ± 4, which is the miss (1.7% of the planes' spacing; Labat et al., doi:10.1021/acsnano.5b03857). That plane is lower than (11-20), as is seen. The gap there is unchanged within 0.4%, where luminescence suggests a fall of 0.55% (arXiv:1607.04036). That met its mark only barely, so small changes of a gap shouldn't be trusted. In GaN with 31% Sc, the steps between facing columns are 2% larger for the metals, and 15% smaller for N, than those imaged in a film that its authors modelled at that share (arXiv:2312.08645).", "wall_energy_mJ_per_m2": {"r²SCAN+rVV10": 404.5, "r²SCAN": 380.1, "PBEsol": 377.2, "LDA": 412.2, "HSE06": 367.0}, "barrier_to_one_step_mJ_per_m2": {"r²SCAN+rVV10": 166.8, "r²SCAN": 165.2, "PBEsol": 160.0, "LDA": 170.5, "HSE06": 165.7}, "agreement": "The methods agree on the sign of the wall's energy, and span 11% of the largest value. The methods agree on the sign of the barrier, and span 6% of the largest value.", "frame": "The wall lies in the xy plane, with the domain A above it and B below, and a step moves it upwards, so that B grows. From the non-polar parent, A's cations are shifted against its anions towards +x, and B's towards −x, and at a 90° wall both towards +z as well. A row is a line of atoms along x.", "in_r²SCAN+rVV10": {"single_domain": {"lattice_Å": {"a": 3.145, "c": 5.2}, "tensile_stress_GPa": {"a": -4.7, "c": 0.0}, "change_of_polarisation_as_the_wall_passes_by_Berry_phases_µC_per_cm2": 276.6}, "expansion_across_the_wall_pm": 5, "offset_of_A's_cation_lattice_from_B's_along_x_and_y_pm": [73, 0], "rows_across_the_wall": {"columns": "element, height above the wall (Å), shift along x (Å) from the middle of its three anions in the basal plane and the two along c", "rows": ["Ga -6.2 -0.654", "Ga -5.9 -0.654", "Ga -5.4 -0.654", "Ga -5.2 -0.653", "Ga -4.7 -0.658", "Ga -4.4 -0.653", "Ga -3.9 -0.660", "Ga -3.7 -0.656", "Ga -3.1 -0.659", "Ga -2.9 -0.656", "Ga -2.4 -0.660", "Ga -2.1 -0.654", "Ga -1.6 -0.519", "Ga -1.4 -0.657", "Ga -0.9 -0.521", "Ga -0.6 -0.518", "Ga -0.1 -0.520", "Ga 0.1 0.519", "Ga 0.6 0.518", "Ga 0.9 0.521", "Ga 1.4 0.657", "Ga 1.6 0.519", "Ga 2.1 0.654", "Ga 2.4 0.660", "Ga 2.9 0.656", "Ga 3.1 0.659", "Ga 3.7 0.656", "Ga 3.9 0.660", "Ga 4.4 0.652", "Ga 4.7 0.658", "Ga 5.2 0.653", "Ga 5.4 0.654", "Ga 5.9 0.655", "Ga 6.2 0.654", "Ga 6.7 0.654"]}, "bonds_and_charges": {"about": "An ion's neighbours are the counter-ions within 1.27 times the mean of its three shortest bonds.", "in_a_domain": {"Ga": {"ions_by_number_of_neighbours": {"4": 2}, "shortest_mean_longest_bond_Å": [1.93, 1.934, 1.946], "least_and_most_Bader_charge": [1.67, 1.67]}, "N": {"least_and_most_Bader_charge": [-1.67, -1.67]}}, "within_2.9_Å_of_the_wall": {"Ga": {"ions_by_number_of_neighbours": {"4": 16}, "shortest_mean_longest_bond_Å": [1.892, 1.927, 1.976], "least_and_most_Bader_charge": [1.67, 1.69]}, "N": {"least_and_most_Bader_charge": [-1.69, -1.67]}}, "the_same_at_the_top_of_the_step": {"Ga": {"ions_by_number_of_neighbours": {"3": 1, "4": 15}, "shortest_mean_longest_bond_Å": [1.871, 1.925, 2.042], "least_and_most_Bader_charge": [1.65, 1.7]}, "N": {"least_and_most_Bader_charge": [-1.71, -1.67]}}}, "step": {"wall's_area_in_the_cell_Å2": 59.0, "images'_energies_meV": [0, 223, 524, 614, 528, 614, 533, 234, 0], "share_of_the_step's_dipole_by_formal_charges": [0.0, 0.12, 0.24, 0.34, 0.5, 0.66, 0.76, 0.88, 1.0], "furthest_move": "Ga, by 0.70 Å", "order": "The cell's 2 moving rows go one after another.", "field_that_would_tilt_every_image_below_the_start_to_first_order_MV_per_cm": 28.0}}, "in_r²SCAN": {"lattice_Å": {"a": 3.152, "c": 5.209}, "tensile_stress_GPa": {"a": -4.7, "c": 0.0}, "change_of_polarisation_as_the_wall_passes_by_Berry_phases_µC_per_cm2": 275.1}, "in_PBEsol": {"lattice_Å": {"a": 3.151, "c": 5.211}, "tensile_stress_GPa": {"a": -4.4, "c": 0.0}, "change_of_polarisation_as_the_wall_passes_by_Berry_phases_µC_per_cm2": 275.6}, "band_edges": {"about": "On the k-mesh, with the potentials lined up in the middles of the domains.", "r²SCAN+rVV10": {"gap_of_a_single_domain_eV": 2.411, "gap_of_the_cell_with_walls_eV": 2.474, "shifts_of_its_valence_and_conduction_edges_eV": [-0.02, 0.04]}, "HSE06": {"gap_of_a_single_domain_eV": 3.276, "gap_of_the_cell_with_walls_eV": 3.342, "shifts_of_its_valence_and_conduction_edges_eV": [-0.02, 0.04]}}, "structure_in_r²SCAN+rVV10": {"about": "The atoms within 5.5 Å of the plane where the domains were joined, in Å.", "cell": [[5.2, 0.0, 0.0], [0.0, 11.34, 0.0], [0.0, 6.536, 26.543]], "atoms": ["Ga 2.156 5.142 -5.442", "N 0.210 5.141 -5.441", "Ga -0.443 0.343 -5.183", "N 2.810 0.344 -5.185", "Ga 2.154 2.090 -4.690", "N 0.210 2.090 -4.686", "Ga -0.442 8.629 -4.427", "N 2.811 8.628 -4.429", "Ga 2.152 -0.969 -3.935", "N 0.210 -0.967 -3.927", "Ga -0.445 5.579 -3.679", "N 2.810 5.575 -3.678", "Ga 2.153 7.317 -3.176", "N 0.210 7.320 -3.168", "Ga -0.445 2.524 -2.918", "N 2.816 2.531 -2.927", "Ga 2.152 4.266 -2.416", "N 0.215 4.264 -2.422", "Ga -0.444 -0.528 -2.155", "N 2.821 -0.532 -2.169", "Ga 2.175 1.206 -1.707", "N 0.199 1.208 -1.696", "Ga -0.446 7.765 -1.398", "N 2.820 7.757 -1.410", "Ga 2.176 9.492 -0.941", "N 0.201 9.497 -0.933", "Ga -0.424 4.742 -0.679", "N 2.804 4.725 -0.679", "Ga 2.176 6.438 -0.178", "N 0.205 6.453 -0.170", "Ga 0.266 1.661 0.178", "N 2.237 1.646 0.171", "Ga 2.866 3.357 0.679", "N -0.362 3.374 0.679", "Ga 0.266 9.947 0.942", "N 2.241 9.943 0.934", "Ga 2.888 0.334 1.399", "N -0.378 0.342 1.411", "Ga 0.267 6.893 1.707", "N 2.243 6.892 1.697", "Ga 2.886 8.627 2.156", "N -0.378 8.632 2.171", "Ga 0.290 3.834 2.416", "N 2.227 3.836 2.422", "Ga 2.887 5.576 2.918", "N -0.374 5.569 2.927", "Ga 0.289 0.782 3.177", "N 2.233 0.780 3.169", "Ga 2.887 2.521 3.678", "N -0.368 2.525 3.678", "Ga 0.290 9.068 3.937", "N 2.232 9.066 3.929", "Ga 2.884 10.811 4.429", "N -0.369 10.812 4.431", "Ga 0.289 6.010 4.690", "N 2.232 6.010 4.686", "Ga 2.885 7.756 5.185", "N -0.368 7.755 5.187", "Ga 0.286 2.958 5.441", "N 2.232 2.958 5.440"]}, "run_times": ["r²SCAN+rVV10 relaxation of the unit cell in our DFT code, with starts or steps proposed by the learned potential PET-MAD, and its Berry phases, 2 runs (4 atoms): 25 to 26 s each on 8 vCPUs (AMD EPYC).", "r²SCAN+rVV10 relaxations and elastic bands of a clean wall in our DFT code, with starts or steps proposed by the learned potential PET-MAD (140 atoms): 1,483 s on 8 vCPUs (AMD EPYC).", "r²SCAN+rVV10 single points in our DFT code, with a search for lower electronic states (140 atoms): 199 s on 8 vCPUs (AMD EPYC).", "LDA relaxation of the unit cell in our DFT code, with starts or steps proposed by the learned potential PET-MAD, and its Berry phases, 2 runs (4 atoms): 28 to 38 s each on 8 vCPUs (AMD EPYC).", "LDA single points in our DFT code, with a search for lower electronic states (140 atoms): 131 s on 8 vCPUs (AMD EPYC).", "HSE06 relaxation of the unit cell in our DFT code, with starts or steps proposed by the learned potential PET-MAD, 2 runs (4 atoms): 26 to 28 s each on 8 vCPUs (AMD EPYC).", "HSE06 single points in our DFT code, with a search for lower electronic states (140 atoms): 61 s on one H200.", "r²SCAN relaxation of the unit cell in our DFT code, with starts or steps proposed by the learned potential PET-MAD, and its Berry phases, 2 runs (4 atoms): 25 to 42 s each on 8 vCPUs (AMD EPYC).", "r²SCAN relaxations and elastic bands of a clean wall in our DFT code, with starts or steps proposed by the learned potential PET-MAD (140 atoms): 1,599 s on 8 vCPUs (AMD EPYC).", "r²SCAN single points in our DFT code, with a search for lower electronic states (140 atoms): 173 s on 8 vCPUs (AMD EPYC).", "PBEsol relaxation of the unit cell in our DFT code, with starts or steps proposed by the learned potential PET-MAD, and its Berry phases, 2 runs (4 atoms): 22 to 41 s each on 8 vCPUs (AMD EPYC).", "PBEsol relaxations and elastic bands of a clean wall in our DFT code, with starts or steps proposed by the learned potential PET-MAD (140 atoms): 1,186 s on 8 vCPUs (AMD EPYC).", "PBEsol single points in our DFT code, with a search for lower electronic states (140 atoms): 144 s on 8 vCPUs (AMD EPYC)."]}